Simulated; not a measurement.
{"fragment": "Mo((CH3)3CN)2(N(CH3)2)", "formula": "MoC10H24N3", "face": "β-Mo₂N(001)", "about": "Part of a network of reactions for the thermal atomic layer deposition of Mo2N on itself. The slab was cut from the crystal at rev-vdW-DF2's lattice (a = 4.244, c = 7.987 Å), and is 10.3 Å thick, with its lowest 67% of atoms held and Mo and N outermost. In rev-vdW-DF2 it had the lowest surface energy of 12 endings with the film's own formula, of 8 low-index faces that aren't polar, each in its smallest cell. In rev-vdW-DF2's tests of this slab with Cl, CO and an adatom, a finer k-mesh than the energies' moved an energy of adsorption by up to 0.03 eV (1.3%), a wider cell (where the site was the same) by 0.01 eV (0.4%), and more held layers by 0.01 eV (0.6%), where the percentages are of those energies' mean size. In rev-vdW-DF2 3.5% of the bulk crystal's phonon modes are imaginary, down to 125i cm⁻¹, so it may distort, though this slab didn't. By that functional's static energies this ending would take up more N wherever the film is stable, so a lone fragment here binds to a face that would probably be partly covered. Vibrations are taken on a rigid slab, so by the reduced mass the stretch of a bond to one of its N, other than H's, can be a quarter or more too low. The film is taken to be this form of the crystal, though it may grow in another, or be amorphous.", "method": "Plane-wave PAW DFT. rev-vdW-DF2 made the structures and vibrations, from starts that learned potentials proposed, and r²SCAN+rVV10, optB88-vdW and RPBE are single points on those structures. optB88-vdW is close kin to rev-vdW-DF2, so their agreement shows little, and RPBE has no dispersion, so it binds large fragments too weakly. A star marks what is adsorbed. Each fragment is alone in its cell on a clean face, where a film that grows is crowded and rough. Energies are electronic, with no zero-point energy unless they say so. The slab is Mo108N54, with its lowest 108 atoms held, in a cell of 1.62 nm² by 27.5 Å, with a dipole correction. Its k-mesh is 2×2 shifted for structures and 2×2 shifted for energies, which are extrapolated from a Gaussian smearing of 0.2 eV. Each energy had a search for lower electronic states. rev-vdW-DF2's also tested for a magnet, and the other methods have spin only where it found one. Free molecules and solids were relaxed in rev-vdW-DF2 too, in cells and meshes of their own, and each method has one cutoff for them and the slab. Atoms count as bonded within 1.22 times the sum of their covalent radii plus 0.1 Å, and hollows of different stacking aren't told apart. Wavenumbers are with the slab held still, so by the reduced mass the stretch of a bond to one of its atoms is too low, by up to about half where that atom is much the lighter.", "search": "The learned potential PET-MAD relaxed 112 starts, which were made by docking it at random sites. It then tried 96 changes to the lowest. Another learned potential relaxed 144 more starts. DFT relaxed 4 of the proposed structures.", "known_errors": ["Against 9 binding energies of H, O and small molecules on Ru, Rh and Ir, derived from measurements, the mean absolute error was 0.33 eV (29% of the mean size) in rev-vdW-DF2, 0.49 (43%) in r²SCAN+rVV10, 0.33 (29%) in optB88-vdW and 0.29 (25%) in RPBE. In rev-vdW-DF2, all of them were too strong. RPBE's error is mostly that of NH₃ and two alkanes, which it binds too weakly or not at all. In rev-vdW-DF2, 7 differences between them of over 0.2 eV (0.61 on average) were 25% off, and 100% had the right sign. So rev-vdW-DF2 missed our pass mark (0.2 eV and 25%, with differences under 50% off and 85% right in sign). Trends between faces are barely tested. No measured case had a halogen, a precursor or a large ligand, or was on Mo or a compound.", "In all 26 whole reactions that were checked against tabulated enthalpies (of metal halides, carbonyls and RuO₄), all four methods put the way from the gaseous precursor to the film too far uphill, by a mean 1.6 to 1.9 eV a molecule (47% to 57% of the mean size). Their spread doesn't show this error, and how it's shared among the steps is unknown.", "A random 75 early fragments were searched again, about three times as hard and from another seed. In rev-vdW-DF2 that found a state over 0.1 eV lower (3% of a mean formation energy) in 6 of them, by at most 0.8 eV. The larger ones among them had had about 50 to 65 starts on PET-MAD, where later ones have 112."], "formation_energy_eV": {"reaction": "Mo(solid) + 10 CH4(g) + 3 NH3(g) → Mo((CH3)3CN)2(N(CH3)2)* + 12.5 H2(g)", "rev-vdW-DF2": 4.14, "r²SCAN+rVV10": 4.76, "optB88-vdW": 3.72, "RPBE": 9.37, "range": "5.65 eV, 103% of their mean size (1.04 eV without RPBE)", "signs": "agree"}, "in_rev-vdW-DF2": {"bonded": "Mo to 4 Mo; N to 1 Mo (×3)", "bonds_to_the_slab_Å": {"Mo1–Mo(s)": [2.68, 2.74, 2.87, 3.22], "N15–Mo(s)": [2.04], "N29–Mo(s)": [2.04], "N34–Mo(s)": [2.21]}, "own_bonds_Å": {"C2–C6": 1.54, "C6–C7": 1.54, "C6–C11": 1.54, "Mo1–N15": 1.93, "C6–N15": 1.46, "C16–C20": 1.54, "C20–C21": 1.53, "C20–C25": 1.54, "Mo1–N29": 1.89, "C20–N29": 1.47, "Mo1–N34": 2.15, "C30–N34": 1.47, "N34–C35": 1.47}, "bader_charge_e": -0.97, "bader_charges_e": {"Mo1": 1.23, "C2": -0.01, "C6": 0.38, "C7": 0.01, "C11": 0.02, "N15": -1.16, "C16": 0.01, "C20": 0.37, "C21": 0.01, "C25": -0.02, "N29": -1.09, "C30": 0.3, "N34": -1.11, "C35": 0.3}, "work_function_eV": {"clean": 4.16, "with_it": 3.23}, "d_band_centre_of_the_bonded_atoms_when_clean_eV": -0.31, "largest_move_of_a_slab_atom_Å": 0.19, "wavenumbers_cm-1": "62 74 77 88 90 109 118 124 133 157 168 186 194 206 216 227 233 236 250 263 279 283 286 299 303 310 337 351 361 367 402 404 449 476 497 502 508 510 603 641 772 774 870 871 890 892 906 918 926 970 975 981 996 1007 1008 1011 1062 1105 1120 1141 1154 1182 1188 1191 1193 1194 1277 1280 1312 1329 1346 1354 1373 1397 1403 1404 1409 1419 1421 1422 1425 1428 1433 1435 1437 1439 1440 1449 1459 1480 2717 2755 2836 2842 2864 2900 2902 2910 2930 2940 2951 2961 2963 2965 2974 2998 3000 3000 3011 3012 3013 3017 3019 3028", "poses_and_their_eV_above_it_on_the_structures_mesh": [["Mo to 4 Mo; N to 1 Mo (×3)", 0.0], ["Mo to 4 Mo; N to 1 Mo (×3)", 0.09], ["Mo to 4 Mo; N to 1 Mo (×3)", 0.11], ["Mo to 4 Mo and 1 N; N to 2 Mo; N to 1 Mo (×2)", 0.2]], "structure_Å": "Mo1 0.00 0.00 1.78; C2 2.17 3.62 2.56; H3 2.51 4.27 3.38; H4 3.01 3.01 2.22; H5 1.82 4.32 1.76; C6 0.97 2.75 3.00; C7 1.42 1.93 4.22; H8 1.70 2.59 5.06; H9 2.28 1.30 3.96; H10 0.60 1.28 4.58; C11 -0.20 3.68 3.35; H12 -0.51 4.24 2.45; H13 0.10 4.41 4.13; H14 -1.06 3.11 3.72; N15 0.56 1.84 1.93; C16 -2.17 0.28 4.24; H17 -2.91 0.40 5.05; H18 -1.59 -0.63 4.44; H19 -1.50 1.15 4.27; C20 -2.88 0.18 2.88; C21 -3.87 -0.99 2.92; H22 -4.39 -1.07 1.94; H23 -4.64 -0.83 3.69; H24 -3.36 -1.94 3.13; C25 -3.62 1.49 2.60; H26 -4.35 1.32 1.77; H27 -2.92 2.31 2.36; H28 -4.24 1.81 3.45; N29 -1.88 -0.08 1.82; C30 1.79 -2.20 2.76; H31 2.21 -3.22 2.63; H32 1.67 -2.01 3.84; H33 2.53 -1.49 2.35; N34 0.50 -2.07 2.06; C35 -0.47 -2.93 2.75; H36 -1.46 -2.85 2.28; H37 -0.14 -3.99 2.70; H38 -0.57 -2.66 3.82; Mo(s) -1.78 -0.08 -0.22; Mo(s) 2.45 -0.06 -0.32; Mo(s) 0.42 -2.09 -0.14; Mo(s) 0.39 1.95 -0.10"}, "doubts": ["Some of these results are doubtful; see the notes after them."], "notes_on_the_results": {"doubts": ["It had the program's warning on its electronic state: density in vacuum."]}, "run_times": ["a search for a fragment's poses with the learned potential PET-MAD (200 atoms): 3,340 s on 16 vCPUs (Intel Xeon).", "relaxations with a learned potential, and not DFT (200 atoms): 43 s on one shared H100.", "rev-vdW-DF2 relaxation of a slab, 5 runs (162 to 200 atoms): 446 to 947 s each on 16 vCPUs (AMD EPYC, Intel Xeon).", "rev-vdW-DF2 single point on a slab, with a search for lower electronic states, 3 runs (162 to 200 atoms): 73 to 953 s each on 16 vCPUs (AMD EPYC, Intel Xeon).", "r²SCAN+rVV10 single point on a slab, with a search for lower electronic states, 2 runs (162 to 200 atoms): 229 to 371 s each on 16 vCPUs (AMD EPYC).", "optB88-vdW single point on a slab, with a search for lower electronic states, 2 runs (162 to 200 atoms): 88 to 140 s each on 16 vCPUs (AMD EPYC, Intel Xeon).", "RPBE single point on a slab, with a search for lower electronic states, 2 runs (162 to 200 atoms): 68 to 132 s each on 16 vCPUs (AMD EPYC, Intel Xeon).", "rev-vdW-DF2 force constants of an adsorbate by finite differences in the DFT code, 7 runs (200 atoms): 1,359 to 2,047 s each on 16 vCPUs (AMD EPYC)."]}